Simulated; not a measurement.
{"formula": "Cs3Bi2I6Cl3", "space_group": "P-3m1", "property": "relaxed structure and ground state", "method": {"name": "RPBE", "program": "dft", "in_general": "The crystal is relaxed with density functional theory in a plane-wave PAW code, using RPBE, a GGA functional, with spin. DFT starts from a learned potential's guess (PET-MAD or PET-OMat) where that lies near the starting structure, and from the starting structure too where the guess goes far. A few collinear magnetic orders are tried wherever a moment survives, and the relaxation keeps the starting symmetry unless such an order lowers it. All this is at 0 K, for perfectly ordered crystals, without zero-point energy, spin–orbit coupling, a Hubbard U or long-range dispersion forces.", "caveats": ["Spin–orbit coupling, which is left out, may narrow this gap. In our tests on 266 insulators with bismuth, pooled over methods from PBE and r²SCAN to hybrids and G₀W₀, it took 0.45 eV off the gap in the median, and up to 1.7."]}, "structure": {"cell": {"a": 8.716, "c": 11.2}, "sites": [["Cs", "1a", 0, 0, 0], ["Cs", "2d", "1/3", "2/3", 0.2691], ["Bi", "2d", "1/3", "2/3", 0.8435], ["I", "6i", 0.1696, 0.8304, 0.6959], ["Cl", "3e", 0.5, 0, 0]], "relaxed_in": "RPBE", "starting_structure": "a calculated one, made by putting other elements into a structure from the Materials Project or the Crystallography Open Database and relaxing it with the learned potential PET-OMat", "before_relaxation": {"space_group": "P-3m1", "cell": {"a": 8.418, "c": 10.367}, "sites": [["Cs", "1a", 0, 0, 0], ["Cs", "2d", "1/3", "2/3", 0.3162], ["Bi", "2d", "1/3", "2/3", 0.8423], ["I", "6i", 0.1659, 0.8341, 0.679], ["Cl", "3e", 0.5, 0, 0]]}}, "values": {"volume_Å3_per_atom": 52.63, "density_g_per_cm3": 3.8, "formation_energy_eV_per_atom": -1.142, "band_gap_eV": 2.37, "least_direct_gap_eV": 2.43, "magnetic_order": "none"}, "notes_on_the_results": {"notes": ["Relaxed Cs₃Bi₂I₆Cl₃: space group P-3m1, 14 atoms in the primitive cell, 52.63 Å³ per atom, 3.80 g/cm³", "Neighbours: Cs1 has 6 I at 4.26 Å and 6 Cl at 4.36 Å [CsI₆Cl₆ cuboctahedron]. Cs2 has 3 Cl at 3.93 Å and 6 I at 4.38 Å. Bi has 3 I at 2.97 Å and 3 Cl at 3.07 Å. I has 1 Bi at 2.97 Å and 3 Cs (1 at 4.26 and 2 at 4.38 Å). Cl has 2 Bi at 3.07 Å (180° apart) and 4 Cs (2 at 3.93 and 2 at 4.36 Å).", "The strongest bonds, judged by their lengths, form layers, and the shortest contact between those is I–I at 5.08 Å.", "DFT ends in this structure from a learned potential's guess, which lay near the starting structure.", "Formation energy: −1.142 eV per atom, from bcc Cs (space group Im-3m), rhombohedral Bi (space group R-3m), solid I₂ (space group Cmce) and Cl₂ molecules.", "Magnetism: no moments survive from a start with parallel spins.", "Band gap (RPBE): 2.37 eV, indirect, from A to Γ. At their nearest, the two edges' k-points lie 0.28 Å⁻¹ apart. The least direct gap is 2.43 eV, at Γ. Spin–orbit coupling, which is left out, may narrow this gap. In our tests on 266 insulators with bismuth, pooled over methods from PBE and r²SCAN to hybrids and G₀W₀, it took 0.45 eV off the gap in the median, and up to 1.7."]}, "run_times": {"this_calculation": ["The learned potential PET-MAD, first guess at the structure, which DFT may not use (14 atoms): 13 s on 4 vCPUs (Intel Xeon).", "RPBE single point (14 atoms, 18 k-points, spin-polarised): 12 s on 4 vCPUs (AMD EPYC).", "RPBE relaxation, 2 runs (14 atoms, 18 k-points): 9 s (2 steps) and 38 s (14 steps) on 4 vCPUs (AMD EPYC).", "RPBE relaxation (14 atoms, 72 k-points, 2 steps): 6 s on 16 vCPUs (AMD EPYC).", "RPBE single point with band energies, 2 runs (14 atoms, 18 k-points): 9 s (bands at 8 k-points) and 19 s (bands at 35 k-points) on 4 vCPUs (AMD EPYC).", "Together these used 8.3 vCPU-minutes."]}}